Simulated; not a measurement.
{"formula": "Cd3BeTe4", "space_group": "I-42m", "property": "Raman spectrum", "method": {"name": "harmonic modes at Γ, from force constants by displacements in r²SCAN+rVV10, and Born charges and Raman tensors by perturbation theory in r²SCAN, with Placzek's formula for a powder's areas at 532 nm and 300 K, off resonance", "program": "The DFT code, with our own scripts for the modes, their symmetries and their areas", "known_error": "In our tests on 40 insulators, half of 110 measured Raman lines were met within 1.4%, and nine in ten within 7%; the line of largest area was the one that is measured strongest in 8 of 10 crystals (whose spectra we took from memory), and no efficiency was set against a measured one."}, "notes": ["Strongest means of largest area. Widths aren't calculated, and a narrow line may stand taller.", "Only a few kinds of bond are examined in naming a mode's motion, so it may also stretch others.", "The values leave out spin–orbit coupling.", "The remaining notes are on the crystal's structure and ground state.", "The gap in r²SCAN+rVV10 is typically 20 to 30% too narrow, by our tests.", "With spin–orbit coupling a gap in r²SCAN+rVV10 is usually too narrow, so it needn't be nearer the real one than the gap without."], "caution": "Some of these results are doubtful; see the notes after them.", "values": {"lines_allowed_by_symmetry": 14, "strongest_line_cm-1": 63, "strongest_line_percent_of_area": 29, "strongest_line_efficiency_1e-9_per_cm_per_sr": 1200, "total_efficiency_1e-9_per_cm_per_sr": 4200, "lines": [{"frequency_cm-1": 40, "symmetry": "E", "area_percent_of_strongest": null, "kinetic_energy_and_motion": "Cd 57%, Te 43%"}, {"frequency_cm-1": 50, "symmetry": "B1", "area_percent_of_strongest": "<1", "kinetic_energy_and_motion": "Cd 66%, Te 34%"}, {"frequency_cm-1": 63, "symmetry": "B2", "area_percent_of_strongest": 100, "kinetic_energy_and_motion": "Cd 59%, Te 39%"}, {"frequency_cm-1": 67, "symmetry": "E", "area_percent_of_strongest": 81, "kinetic_energy_and_motion": "Cd 52%, Te 46%"}, {"frequency_cm-1": 125, "symmetry": "A1", "area_percent_of_strongest": 29, "kinetic_energy_and_motion": "Te 100%; bends BeTe₄ groups"}, {"frequency_cm-1": 134, "symmetry": "E", "area_percent_of_strongest": 11, "kinetic_energy_and_motion": "Cd 70%, Te 30%; stretches Cd–Te"}, {"frequency_cm-1": 139, "symmetry": "A1", "area_percent_of_strongest": 61, "kinetic_energy_and_motion": "Te 100%; stretches Be–Te symmetrically"}, {"frequency_cm-1": 141, "symmetry": "B2", "area_percent_of_strongest": 8, "kinetic_energy_and_motion": "Te 64%, Cd 36%; stretches Cd–Te"}, {"frequency_cm-1": 145, "symmetry": "B2", "area_percent_of_strongest": 6, "kinetic_energy_and_motion": "Cd 65%, Te 34%; stretches Cd–Te"}, {"frequency_cm-1": 148, "symmetry": "E", "area_percent_of_strongest": "<1", "kinetic_energy_and_motion": "Te 58%, Cd 42%; stretches Cd–Te"}, {"frequency_cm-1": 151, "symmetry": "E", "area_percent_of_strongest": 3, "kinetic_energy_and_motion": "Te 60%, Cd 40%; stretches Cd–Te"}, {"frequency_cm-1": 168, "symmetry": "B1", "area_percent_of_strongest": "<1", "kinetic_energy_and_motion": "Te 66%, Cd 34%; bends BeTe₄ groups"}, {"frequency_cm-1": 404, "symmetry": "E", "area_percent_of_strongest": 29, "kinetic_energy_and_motion": "Be 96%; stretches Be–Te antisymmetrically"}, {"frequency_cm-1": 419, "symmetry": "B2", "area_percent_of_strongest": 11, "kinetic_energy_and_motion": "Be 96%; stretches Be–Te antisymmetrically"}], "optical_modes_by_where_symmetry_allows_them": {"Raman": "2A1 + 2B1", "Raman and infrared": "4B2 + 6E", "neither Raman nor infrared": "A2"}, "mean_electronic_permittivity": 7.44}, "structure": {"cell": {"a": 6.305, "c": 12.496}, "sites": [["Cd", "2a", 0, 0, 0], ["Cd", "4d", 0, 0.5, 0.25], ["Be", "2b", 0, 0, 0.5], ["Te", "8i", 0.2248, 0.2248, 0.3857]], "relaxed_in": "r²SCAN+rVV10", "starting_structure": "a calculated one from the Alexandria database"}, "ground_state": {"method": "r²SCAN+rVV10", "program": "dft", "energy_above_hull_meV_per_atom": 15, "magnetic_order": "none"}, "notes_on_the_results": {"notes": ["Its lines under 50 cm⁻¹ aren't counted among the strongest, in the shares or in the efficiencies. They lie close to the laser's own line, and their areas go nearly as the inverse square of an unsure frequency. As calculated, and in percent of the strongest line above 50 cm⁻¹, the area is 44 at 40 cm⁻¹.", "The line at 67 cm⁻¹ is 81% as strong as the strongest, so a small error could make them change places.", "In the vibration at 63 cm⁻¹, with the largest move of an atom taken as 0.1 Å, the first-order changes of length include −0.03 to +0.03 Å for Cd–Te (2.81 to 2.84 Å long, and changing most at 2.84).", "For the three strongest lines above 50 cm⁻¹, the sites with at least 15% of the kinetic energy are: Cd1 (56%) and Te (39%) in the B2 line at 63 cm⁻¹; Cd2 (52%) and Te (46%) in the E line at 67 cm⁻¹; Te (100%) in the A1 line at 139 cm⁻¹. An element's sites are numbered in the structure's order.", "With a least direct gap of only 1.68 eV in r²SCAN+rVV10, the Raman strengths are rough, and in our test a gap of 1.2 eV gave ZnO the wrong strongest line. They grow fast as a gap narrows, so any error in the gap shows in them, and a laser of 2.33 eV that is near the real gap, or above it, gives other strengths, by resonance.", "Polar modes are given at their transverse frequencies, with only the Raman area that is scattered within about 15 cm⁻¹ of those. Their longitudinal and oblique waves scatter at other frequencies, up to 429 cm⁻¹, and are left out of the lines, the total and the shares.", "A separate calculation of its harmonic spectrum, by frozen waves, found no imaginary mode at its own wavevectors."]}, "run_times": {"this_property": ["r²SCAN+rVV10 finite-difference Γ-point phonons with their ground state (8 atoms, 75 k-points): 47 s on 16 vCPUs (AMD EPYC).", "r²SCAN DFPT permittivity and Born charges with their ground state (8 atoms, 75 k-points, 6×6×6 k-mesh for the density and further k-points of its own for the field's response): 26 s on 16 vCPUs (AMD EPYC).", "r²SCAN DFPT Raman tensors and χ⁽²⁾ with their ground state (8 atoms, 4×4×4 k-mesh, 7×7×7 k-mesh for the density and further k-points of its own for the field's response): 5.0 min on 16 vCPUs (AMD EPYC).", "Together these used 99 vCPU-minutes."]}}